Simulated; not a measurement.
{"formula": "Cs2HgSn3Se8", "space_group": "P2_12_12_1", "property": "relaxed structure and ground state", "method": {"name": "RPBE", "program": "dft", "in_general": "The crystal is relaxed with density functional theory in a plane-wave PAW code, using RPBE, a GGA functional, with spin. DFT starts from a learned potential's guess (PET-MAD or PET-OMat) where that lies near the starting structure, and from the starting structure too where the guess goes far. A few collinear magnetic orders are tried wherever a moment survives, and the relaxation keeps the starting symmetry unless such an order lowers it. All this is at 0 K, for perfectly ordered crystals, without zero-point energy, spin–orbit coupling, a Hubbard U or long-range dispersion forces."}, "structure": {"cell": {"a": 8.398, "b": 15.069, "c": 19.535}, "sites": [["Cs", "4a", 0.2306, 0.2281, 0.1637], ["Cs", "4a", 0.2505, 0.1236, 0.5528], ["Hg", "4a", 0.0189, 1.0127, 0.349], ["Sn", "4a", 0.022, 0.4696, 0.6521], ["Sn", "4a", 0.2311, 0.4498, 0.9844], ["Sn", "4a", 0.2299, 0.4611, 0.3205], ["Se", "4a", -0.0081, 0.0851, 0.9498], ["Se", "4a", -0.0078, 0.0788, 0.7424], ["Se", "4a", 0.0213, 0.9042, 0.2344], ["Se", "4a", 0.0248, 0.8996, 0.4607], ["Se", "4a", 0.2328, 0.6283, 0.1531], ["Se", "4a", 0.2351, 0.6144, 0.9411], ["Se", "4a", 0.2268, 0.8728, 0.8521], ["Se", "4a", 0.2321, 0.6249, 0.3643]], "relaxed_in": "RPBE", "starting_structure": "a measured one from the Crystallography Open Database", "before_relaxation": {"space_group": "P2_12_12_1", "cell": {"a": 7.92, "b": 12.666, "c": 18.538}, "sites": [["Cs", "4a", 0.2402, 0.1832, 0.1584], ["Cs", "4a", 0.2488, 0.1242, 0.5498], ["Hg", "4a", 0.0189, 0.9973, 0.3472], ["Sn", "4a", 0.01, 0.4798, 0.6531], ["Sn", "4a", 0.2326, 0.4255, 0.9847], ["Sn", "4a", 0.2382, 0.4464, 0.3223], ["Se", "4a", 0.0059, 0.1164, 0.9496], ["Se", "4a", 0.0127, 0.1059, 0.7381], ["Se", "4a", 0.027, 0.8781, 0.2291], ["Se", "4a", 0.0354, 0.8682, 0.4592], ["Se", "4a", 0.2345, 0.6315, 0.1593], ["Se", "4a", 0.2362, 0.6218, 0.9526], ["Se", "4a", 0.2376, 0.8602, 0.8518], ["Se", "4a", 0.2431, 0.6429, 0.3557]]}}, "values": {"volume_Å3_per_atom": 44.14, "density_g_per_cm3": 3.91, "formation_energy_eV_per_atom": -0.592, "band_gap_eV": 1.42, "least_direct_gap_eV": 1.44, "magnetic_order": "none"}, "measured": ["The calculation began from the structure of COD 4001815 (Morris et al., Chemistry of Materials, 2013, doi:10.1021/cm401817r)."], "notes_on_the_results": {"notes": ["Relaxed Cs₂HgSn₃Se₈: space group P2_12_12_1, 56 atoms in the primitive cell, 44.14 Å³ per atom, 3.91 g/cm³", "Neighbours: Cs1 has 6 Se at 3.93 to 4.22 Å [2 more Se at 4.80 to 4.86 Å]. Cs2 has 9 Se at 3.93 to 4.51 Å. Hg has 4 Se (1 at 2.74, 1 at 2.75 and 2 at 2.77 Å) [HgSe₄ tetrahedron, angles 102 to 115°]. Sn1, Sn2 and Sn3 have 4 Se at 2.52 to 2.65 Å [SnSe₄ tetrahedron, angles 97 to 118°]. Se1 and Se2 have 2 Sn at 2.59 to 2.65 Å (101 to 102° apart) and 2 Cs at 4.08 to 4.34 Å. Se3, Se4 and Se7 have 1 Sn at 2.52 to 2.55 Å, 1 Hg at 2.75 to 2.77 Å (Sn–Se–Hg 98 to 106°) and 2 Cs at 3.93 to 4.27 Å. Se5 has 1 Sn at 2.53 Å, 1 Hg at 2.74 Å (Sn–Se–Hg 105°) and 1 Cs at 4.22 Å. Se6 has 2 Sn at 2.62 and 2.63 Å (83° apart) and 3 Cs (1 at 4.08, 1 at 4.32 and 1 at 4.51 Å). Se8 has 2 Sn at 2.61 and 2.62 Å (84° apart) and 1 Cs at 4.22 Å. The shortest Sn–Sn distance is 3.49 Å and Hg–Sn 3.99 Å.", "DFT ends in this structure from a learned potential's guess, which lay near the starting structure.", "Formation energy: −0.592 eV per atom, from bcc Cs (space group Im-3m), fcc Hg (space group Fm-3m, not its usual form), grey Sn (space group Fd-3m) and trigonal Se (space group P3_121).", "Magnetism: no moments survive from a start with parallel spins.", "Band gap (RPBE): 1.42 eV, indirect, from the zone-boundary point k = (0.5, 0.5, 0) to Γ. The least direct gap is 1.44 eV, at Γ. Here k is in the reciprocal axes of the conventional cell."]}, "run_times": {"this_calculation": ["The learned potential PET-MAD, first guess at the structure, which DFT may not use (56 atoms): 12 s on 4 vCPUs (AMD EPYC).", "RPBE single point (56 atoms, 6 k-points, spin-polarised): 46 s on 16 vCPUs (AMD EPYC).", "RPBE relaxation, 3 runs (56 atoms): from 89 s (24 k-points, 2 steps) to 3.1 min (4 k-points, 6 steps) on 16 vCPUs, summing to 6.3 min.", "RPBE single point with band energies, 2 runs (56 atoms, 4 k-points): 1.9 min (bands at 27 k-points) and 4.0 min (bands at 69 k-points) on 16 vCPUs (AMD EPYC).", "Together these used 3.5 vCPU-hours."]}}